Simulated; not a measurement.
{"material": "amorphous SiO₂/largely crystalline HfO₂ with an oxide layer of 75% Al and 25% La", "family": "dipole layers between amorphous silica and largely crystalline hafnia", "design": {"dopant": "Al", "codopant": "La", "share": 25}, "added_cations_1e14_per_cm2": {"Al": 5.44, "La": 1.81}, "method": "Learned potentials made this structure. NEP89 quenched the two films, and PET-MAD relaxed them, and then, with every mass set to 25 u, melted the middle of the stack at 5000 K, held it at 3200 K for 4.5 ps, cooled it to 1400 K in 9 ps and then to 100 K, and relaxed it. r²SCAN at 500 eV (PAW, Γ point, dipole correction) then relaxed it for up to 12 steps, towards 0.12 eV/Å. Atoms tagged 0 stayed where the potentials put them, and those tagged 2 moved as one body. The undoped stacks' and crystalline oxides' values were calculated beforehand in the DFT code, with the same PAW files. A threshold shift is the vacuum step of a blank, which is the same stack with a layer of HfO₂, less this stack's.", "check_against_measurements": "This method missed its check: for six elements, differences between mean shifts were 0.32 V off, where 0.25 was allowed and predicting no change gives 0.44. That supports a large change's direction, and not its size. The other quantities are unchecked. Measured with Al alone, in other stacks: +40 mV for each 10¹⁴/cm² (Suarez-Segovia et al., IEEE Electron Device Letters), and +0.12 V for 0.56 nm of its oxide (Zheng et al., IEEE Transactions on Electron Devices, 2022).", "limits": "There is no silicon channel, gate metal or fixed charge, and the layer was put at the interface by hand. The potentials have no explicit long-range electrostatics. PET-MAD's energies favour large dipoles more than r²SCAN's do, so it probably exaggerates differences between layers. The slab's free faces can set its gap. The melt's height is fixed by an assumed volume for each oxide, which the added thickness mostly repeats.", "note": "This is one small glass. Its step scatters from glass to glass by 0.6 to 1.2 V, depending on the layer, so only the mean of many is a prediction. A state's shares are as the DFT code divides it among the atoms, and another division would give other shares.", "zero_of_the_shifts": "The blank only adds HfO₂ to HfO₂, which should shift nothing, yet its vacuum step lies 0.26 ± 0.05 V from that of the stack with no layer, for an unknown cause. So the zero of these shifts is unsure by about that much, and those from the blank were mostly more negative than the measured ones. This layer's mean shift is negative from the blank and positive from the stack with no layer, so the calculation doesn't show which way it moves a threshold.", "threshold_shift_of_all_cells_V": {"mean": -0.22, "standard_error": 0.081, "cells": 126, "mean_from_the_stack_with_no_layer": 0.052}, "r2SCAN": {"vacuum_step_hafnia_less_silica_eV": -1.634, "slab_gap_eV": 4.221, "highest_filled_state_shares": {"O": 0.94, "Si": 0.02, "Hf": 0.0, "Al": 0.0, "La": 0.03}, "lowest_empty_state_shares": {"O": 0.4, "Si": 0.0, "Hf": 0.6, "Al": 0.0, "La": 0.0}, "threshold_shift_V": 0.367, "largest_force_left_eV_per_angstrom": 1.112, "dopants": {"Al": {"effective_coordination_number": 4.07, "oxygen_bond_angstrom": 1.788, "share_of_its_oxygens_on_Si": 0.38, "share_of_its_oxygens_on_Hf": 0.62}, "La": {"effective_coordination_number": 3.95, "oxygen_bond_angstrom": 2.357, "share_of_its_oxygens_on_Si": 0.67, "share_of_its_oxygens_on_Hf": 0.56}}, "Si_O_Si_bridges": 41, "oxygens_on_one_Si": 14, "O_O_bonds": 0}, "structure_from_the_learned_potentials": {"cell_angstrom": [10.5, 10.5, 29.0], "elements": "O O Si O O O O O O Si Si O Si Si Si O O O Si O O O Si O O O Si Si O O Si O O O Si O Si O O Si O O O O O Si O Si O Si Si O O Si Si Si O O O O O Si O O O O Si Si O O O O Hf O O Hf Hf O O Hf O O O Hf O O O O O O O O O Hf O O O Hf Hf O O Hf O Hf O O Hf O Hf O Hf O O O Hf O Hf Hf O O O O O Hf Hf O Hf Hf Hf Hf O O O O O O Hf O O O O Hf O O O Al O O O La O Al O O O Al Al Al La O O O O Al", "tags": "01111011100000101111101111100001011011100010001001100011011011101101010121122121111122211211222211222111122221212111122222112112111111221122222211111111111111111111", "positions_angstrom": [[4.499, 5.243, 8.269], [1.772, 2.934, 10.239], [5.401, 4.873, 12.504], [6.421, 6.102, 12.964], [2.26, 7.976, 12.013], [5.368, 9.921, 8.099], [8.791, 5.059, 13.735], [6.362, 9.396, 14.282], [8.679, 8.208, 9.712], [0.792, 3.009, 8.92], [7.914, 2.068, 6.645], [8.447, 5.785, 8.779], [2.76, 0.124, 5.905], [0.438, 2.083, 6.135], [7.936, 6.775, 9.918], [2.792, 8.955, 5.492], [7.501, 2.97, 17.964], [7.3, 9.822, 11.195], [9.591, 8.837, 13.663], [8.419, 6.292, 11.382], [1.773, 10.045, 13.428], [0.823, 3.657, 5.75], [3.549, 8.404, 11.127], [5.935, 1.216, 10.072], [9.433, 0.229, 9.98], [8.067, 1.851, 11.531], [1.423, 2.716, 11.873], [3.788, 9.513, 8.293], [1.086, 4.467, 8.201], [6.609, 2.054, 5.64], [2.963, 7.455, 6.322], [3.949, 7.016, 10.393], [4.731, 3.863, 6.015], [6.085, 3.527, 13.035], [4.972, 5.946, 9.738], [4.02, 1.155, 5.487], [7.121, 5.697, 16.493], [9.673, 9.21, 12.082], [4.544, 9.108, 12.264], [8.201, 5.135, 7.322], [9.337, 1.757, 5.892], [6.716, 5.608, 6.753], [0.171, 1.638, 11.83], [8.079, 3.522, 7.349], [2.84, 0.066, 7.524], [6.01, 0.874, 8.515], [6.342, 6.839, 9.641], [5.057, 2.26, 6.173], [9.622, 5.495, 6.551], [9.502, 1.676, 10.731], [6.789, 0.848, 11.375], [3.342, 8.028, 7.8], [1.396, 0.926, 5.445], [5.08, 5.308, 6.74], [1.89, 8.475, 13.534], [8.036, 6.27, 12.968], [7.493, 1.018, 7.836], [2.664, 2.075, 12.669], [4.024, 5.179, 13.278], [1.676, 6.366, 6.339], [5.22, 4.808, 10.867], [5.207, 10.03, 13.411], [9.804, 2.836, 9.64], [4.261, 6.503, 5.942], [3.445, 9.492, 9.905], [9.562, 10.206, 14.597], [0.707, 5.04, 6.689], [8.821, 9.437, 10.737], [0.707, 1.94, 7.717], [0.816, 3.945, 12.73], [5.08, 1.998, 7.786], [5.771, 9.512, 16.836], [9.058, 4.663, 22.016], [5.311, 10.093, 19.757], [3.478, 0.021, 17.62], [3.807, 2.076, 23.122], [7.307, 2.077, 23.124], [2.0, 2.206, 19.722], [5.556, 6.025, 23.497], [10.316, 1.098, 15.883], [2.062, 10.144, 19.816], [5.504, 7.406, 19.818], [5.225, 4.692, 19.808], [9.18, 9.087, 17.968], [0.303, 8.799, 21.74], [9.06, 3.22, 23.546], [3.806, 8.798, 21.737], [5.692, 2.042, 19.386], [7.278, 8.585, 18.643], [3.811, 6.077, 21.538], [8.515, 8.412, 16.298], [9.605, 2.791, 15.08], [7.301, 8.797, 21.739], [9.051, 9.911, 22.023], [7.305, 6.078, 21.538], [9.052, 0.777, 23.496], [2.073, 4.923, 19.883], [0.431, 6.414, 19.487], [5.554, 9.915, 22.026], [7.311, 3.548, 21.73], [2.056, 3.218, 23.54], [0.33, 1.048, 19.409], [3.709, 2.604, 17.975], [5.501, 3.589, 17.983], [2.086, 7.498, 19.617], [0.307, 6.079, 21.537], [5.559, 4.665, 22.015], [5.556, 0.78, 23.503], [0.304, 7.322, 23.126], [9.138, 10.271, 19.883], [3.805, 7.323, 23.126], [0.838, 5.296, 15.238], [9.051, 8.466, 23.551], [5.576, 1.865, 16.372], [9.23, 3.817, 18.264], [0.446, 5.1, 17.894], [7.429, 6.81, 19.619], [0.305, 2.075, 23.12], [2.055, 6.023, 23.493], [3.809, 3.547, 21.728], [2.055, 0.776, 23.493], [0.303, 0.828, 21.537], [0.508, 7.619, 17.454], [7.587, 1.208, 19.245], [7.302, 7.322, 23.127], [9.344, 7.61, 19.499], [2.073, 3.664, 18.299], [2.055, 9.91, 22.021], [2.179, 8.949, 18.148], [3.89, 6.263, 19.395], [6.251, 4.392, 16.051], [9.198, 2.35, 19.738], [3.929, 7.895, 17.963], [0.506, 10.267, 17.705], [3.813, 0.828, 21.539], [2.055, 8.466, 23.549], [3.851, 1.082, 19.408], [0.311, 2.522, 17.763], [7.302, 0.828, 21.54], [0.307, 3.548, 21.726], [5.552, 8.469, 23.555], [2.059, 4.662, 22.015], [9.055, 6.025, 23.495], [5.558, 3.222, 23.541], [1.643, 1.419, 15.413], [10.468, 6.186, 16.437], [6.333, 6.918, 15.824], [4.16, 0.245, 14.543], [2.905, 7.944, 14.682], [3.592, 5.953, 15.22], [0.407, 7.939, 14.017], [10.341, 4.265, 14.13], [8.777, 5.484, 16.572], [3.602, 5.071, 17.672], [5.897, 0.866, 12.728], [6.864, 8.592, 15.723], [4.72, 0.35, 16.322], [5.482, 8.797, 18.522], [7.059, 2.557, 14.649], [8.384, 7.705, 13.713], [6.843, 5.649, 18.109], [9.075, 5.072, 19.819], [8.548, 0.558, 17.522], [2.532, 0.958, 13.973]]}, "structure_after_r2SCAN": {"cell_angstrom": [10.5, 10.5, 29.0], "elements": "O O Si O O O O O O Si Si O Si Si Si O O O Si O O O Si O O O Si Si O O Si O O O Si O Si O O Si O O O O O Si O Si O Si Si O O Si Si Si O O O O O Si O O O O Si Si O O O O Hf O O Hf Hf O O Hf O O O Hf O O O O O O O O O Hf O O O Hf Hf O O Hf O Hf O O Hf O Hf O Hf O O O Hf O Hf Hf O O O O O Hf Hf O Hf Hf Hf Hf O O O O O O Hf O O O O Hf O O O Al O O O La O Al O O O Al Al Al La O O O O Al", "tags": "01111011100000101111101111100001011011100010001001100011011011101101010121122121111122211211222211222111122221212111122222112112111111221122222211111111111111111111", "positions_angstrom": [[4.499, 5.243, 8.269], [1.906, 2.784, 10.086], [5.476, 4.621, 12.373], [6.459, 5.882, 12.79], [2.335, 8.246, 12.238], [5.368, 9.921, 8.099], [8.923, 4.932, 13.446], [6.508, 9.31, 14.062], [8.577, 8.229, 9.476], [0.792, 3.009, 8.92], [7.914, 2.068, 6.645], [8.447, 5.785, 8.779], [2.76, 0.124, 5.905], [0.438, 2.083, 6.135], [7.858, 6.813, 9.814], [2.792, 8.955, 5.492], [7.631, 2.539, 17.456], [7.325, 9.813, 11.037], [9.475, 8.72, 13.433], [8.449, 6.324, 11.22], [1.46, 10.142, 13.97], [0.823, 3.657, 5.75], [3.544, 8.363, 11.118], [5.985, 1.309, 10.048], [9.47, 0.193, 9.827], [8.222, 1.724, 11.555], [1.603, 2.49, 11.685], [3.788, 9.513, 8.293], [1.086, 4.467, 8.201], [6.609, 2.054, 5.64], [2.963, 7.455, 6.322], [3.812, 6.914, 10.446], [4.731, 3.863, 6.015], [6.278, 3.289, 12.717], [4.904, 5.918, 9.738], [4.02, 1.155, 5.487], [7.184, 5.324, 16.08], [9.679, 9.028, 11.846], [4.748, 8.921, 12.086], [8.201, 5.135, 7.322], [9.337, 1.757, 5.892], [6.716, 5.608, 6.753], [0.366, 1.384, 11.673], [8.079, 3.522, 7.349], [2.84, 0.066, 7.524], [6.01, 0.874, 8.515], [6.248, 6.857, 9.641], [5.057, 2.26, 6.173], [9.622, 5.495, 6.551], [9.616, 1.569, 10.681], [6.874, 0.845, 11.283], [3.342, 8.028, 7.8], [1.396, 0.926, 5.445], [5.08, 5.308, 6.74], [1.774, 8.541, 13.761], [8.056, 6.11, 12.764], [7.493, 1.018, 7.836], [2.849, 1.799, 12.435], [4.12, 4.85, 13.211], [1.676, 6.366, 6.339], [5.188, 4.703, 10.755], [5.34, 9.89, 13.196], [9.855, 2.838, 9.705], [4.261, 6.503, 5.942], [3.424, 9.451, 9.903], [9.362, 10.123, 14.273], [0.707, 5.04, 6.689], [8.821, 9.395, 10.537], [0.707, 1.94, 7.717], [0.963, 3.71, 12.484], [5.08, 1.998, 7.786], [5.942, 9.094, 16.478], [9.154, 4.127, 21.505], [5.371, 9.572, 19.304], [3.619, -0.418, 17.151], [3.903, 1.54, 22.61], [7.403, 1.541, 22.612], [2.095, 1.721, 19.181], [5.652, 5.489, 22.985], [10.641, 0.833, 15.434], [2.144, 9.629, 19.282], [5.627, 6.917, 19.379], [5.313, 4.169, 19.333], [9.353, 8.647, 17.549], [0.399, 8.264, 21.229], [9.155, 2.685, 23.034], [3.902, 8.263, 21.226], [5.828, 1.53, 18.882], [7.428, 8.106, 18.194], [3.906, 5.541, 21.026], [8.693, 7.986, 15.885], [9.791, 2.56, 14.76], [7.397, 8.262, 21.227], [9.147, 9.376, 21.512], [7.4, 5.543, 21.026], [9.148, 0.241, 22.984], [2.176, 4.398, 19.35], [0.58, 5.948, 19.002], [5.65, 9.379, 21.515], [7.407, 3.013, 21.218], [2.152, 2.682, 23.028], [0.45, 0.568, 18.912], [3.852, 2.147, 17.542], [5.63, 3.116, 17.492], [2.254, 7.003, 19.05], [0.403, 5.544, 21.025], [5.655, 4.129, 21.503], [5.651, 0.244, 22.991], [0.399, 6.786, 22.615], [9.263, 9.79, 19.405], [3.901, 6.787, 22.615], [0.947, 5.153, 14.827], [9.146, 7.931, 23.039], [5.749, 1.469, 15.967], [9.34, 3.374, 17.792], [0.532, 4.664, 17.391], [7.574, 6.344, 19.162], [0.401, 1.54, 22.608], [2.15, 5.487, 22.981], [3.905, 3.011, 21.216], [2.151, 0.24, 22.982], [0.398, 0.292, 21.025], [0.576, 7.231, 17.067], [7.729, 0.764, 18.776], [7.397, 6.787, 22.616], [9.485, 7.143, 19.075], [2.179, 3.153, 17.704], [2.15, 9.374, 21.51], [2.345, 8.461, 17.533], [4.025, 5.765, 18.908], [6.343, 4.028, 15.594], [9.317, 1.908, 19.285], [4.115, 7.382, 17.438], [0.673, 9.874, 17.129], [3.908, 0.292, 21.027], [2.15, 7.93, 23.037], [3.96, 0.604, 18.938], [0.358, 2.044, 17.312], [7.398, 0.293, 21.028], [0.403, 3.012, 21.214], [5.648, 7.934, 23.044], [2.154, 4.126, 21.503], [9.151, 5.489, 22.983], [5.653, 2.687, 23.03], [1.961, 1.755, 15.308], [10.485, 5.883, 16.035], [6.433, 6.587, 15.436], [4.211, -0.042, 14.285], [2.652, 8.005, 15.03], [3.757, 5.896, 15.046], [0.283, 7.855, 13.892], [10.452, 4.082, 13.822], [8.831, 5.124, 16.204], [3.702, 4.614, 17.149], [5.939, 0.781, 12.597], [7.057, 8.235, 15.313], [4.937, -0.061, 15.981], [5.633, 8.292, 18.09], [7.298, 2.221, 14.316], [8.273, 7.586, 13.481], [6.847, 5.228, 17.67], [9.154, 4.615, 19.332], [8.711, 0.13, 17.108], [2.734, 0.958, 13.938]]}, "run_times": ["melt and quench of 2 cells with the learned potential PET-MAD, 64 runs (164 atoms): 3,128 to 5,920 s each on 4 vCPUs (AMD EPYC).", "r²SCAN relaxation, 128 runs (164 atoms): 128 to 1,549 s each on 16 vCPUs (AMD EPYC, Intel Xeon).", "HSE06 single point, 4 runs (164 atoms): 584 to 747 s each on 16 vCPUs (Intel Xeon)."]}